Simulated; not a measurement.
{"material": "amorphous Si₀.₉Sr₀.₁O₁.₉ on GaN", "family": "amorphous insulators on GaN and silicon carbide", "design": {"channel": "GaN", "host": "Si", "guest": "Sr", "share": 0.1, "nitrogen": 0}, "what": "one cell of amorphous Si₀.₉Sr₀.₁O₁.₉", "formula": "Sr4O76Si36", "method": "Quenched from the melt with the learned potential PET-MAD, which also gave the vibrations, and relaxed with its cell in r²SCAN (our DFT code). The gap with vibrations is from one snapshot, so its difference from the gap at rest is noisy. A gap is at Γ. It passes over one filled level for every 20 anions, and up to as many empty ones that are spread over fewer than ten atoms. The optical permittivity is from r²SCAN in VASP.", "check_against_measurements": {"summary": "Barriers for holes were compared with 18 photoemission values from three groups, mostly of simple oxides on GaN. A change of insulator within one group's values was 0.63 eV off, against 1.03 eV for predicting no change, but among the metal oxides alone it was hardly better than predicting no change. Barriers for electrons failed the same check (1.6 eV off, no better than no change), and oxynitrides, the interface's own dipole and the other properties are unchecked.", "properties": {"barrier for holes": {"bar": "missed, with an error in a change of 0.63 eV, where 0.5 was allowed and predicting no change gives 1.03", "least_change_taken_as_resolved": "0.65 eV"}}, "failed": {"barrier for electrons": "an error in a change of 1.63 eV, against a bar of 0.50 and 1.60 for predicting no change"}}, "known_limit": "Against 12 measured cases on GaN and SiC, ten of this method's conduction edges were within about 0.8 eV, as often high as low. MgO's was about 3 eV too low, and that of an oxide of Al and Ti 1.5 eV too high. So a change in the barrier for electrons between insulators was no better than predicting none.", "caveats": ["By our own rule, a cell is partly crystallised if its cations' strongest Bragg peak is over half a perfect crystal's. Glassy ones have 0.15 to 0.4 of it, and some lie between.", "The hybrid's gaps of these glasses can miss those of real films by about 2 eV either way. Silica's is 9.9 eV against a measured 8.9 (Afanas'ev and Stesmans, 2000), and MgO's barriers on GaN are 2.3 eV for holes and 0.1 for electrons, against a measured 1.2 and 2.8 (Supardan and colleagues, 2019)."], "quench_ps": 13.8, "partly_crystallised": false, "density_g_cm3": 2.368, "optical_permittivity_zz": 2.147, "gap_ev": {"r2scan": 5.059, "hse06": 6.092, "dielectric_dependent_pbe0": 9.008, "dielectric_dependent_pbe0_with_vibrations": 9.008}, "cations": {"Si": {"anions_around": 4.0, "median_bond_angstrom": 1.623}, "Sr": {"anions_around": 5.5, "median_bond_angstrom": 2.544}}, "largest_force_left_ev_angstrom": 0.054, "structure_from_learned_potential": {"lattice_angstrom": [[12.233, 0.0, 0.0], [0.0, 12.233, 0.0], [0.0, 0.0, 12.233]], "sites_fractional": [["O", 0.7731, 0.4331, 0.3032], ["O", 0.4582, 0.8912, 0.3674], ["O", 0.6616, 0.9323, 0.3838], ["O", 0.2171, 0.6629, 0.1869], ["O", 0.6625, 0.5287, 0.5011], ["O", 0.7376, 0.8423, 0.0844], ["O", 0.759, 0.0128, 0.9493], ["Si", 0.2201, 0.5533, 0.4892], ["O", 0.7761, 0.1845, 0.3172], ["O", 0.9312, 0.8229, 0.2371], ["O", 0.4873, 0.3149, 0.7943], ["O", 0.6452, 0.7765, 0.5449], ["O", 0.5243, 0.5196, 0.8551], ["O", 0.1337, 0.6479, 0.7729], ["Si", 0.5285, 0.3932, 0.8918], ["O", 0.2582, 0.4095, 0.0809], ["Si", 0.7665, 0.3544, 0.8335], ["Si", 0.1142, 0.7009, 0.6548], ["O", 0.2266, 0.1445, 0.5538], ["O", 0.9466, 0.9813, 0.6765], ["O", 0.2125, 0.1309, 0.1305], ["Si", 0.1503, 0.666, 0.0749], ["Sr", 0.5769, 0.2805, 0.3045], ["Si", 0.5071, 0.6142, 0.1982], ["Si", 0.6088, 0.818, 0.0949], ["O", 0.9638, 0.45, 0.2967], ["Si", 0.4873, 0.9225, 0.9007], ["O", 0.0838, 0.9904, 0.5205], ["O", 0.4767, 0.0372, 0.9609], ["Si", 0.1812, 0.0464, 0.2198], ["Si", 0.9175, 0.3297, 0.0389], ["Si", 0.8048, 0.9561, 0.0543], ["O", 0.2625, 0.7924, 0.354], ["O", 0.1496, 0.0987, 0.3422], ["O", 0.545, 0.938, 0.7754], ["O", 0.0953, 0.516, 0.4695], ["Si", 0.008, 0.8684, 0.1381], ["O", 0.8852, 0.514, 0.4877], ["O", 0.1562, 0.035, 0.7212], ["O", 0.5713, 0.5578, 0.3003], ["Si", 0.6849, 0.1732, 0.6527], ["O", 0.7451, 0.0558, 0.6598], ["Si", 0.4278, 0.9056, 0.7162], ["O", 0.5555, 0.1559, 0.6795], ["O", 0.2103, 0.6583, 0.5719], ["Si", 0.5548, 0.9609, 0.3061], ["O", 0.4158, 0.694, 0.2489], ["O", 0.8834, 0.3045, 0.4539], ["O", 0.9789, 0.6814, 0.3861], ["Si", 0.0738, 0.9584, 0.6486], ["Si", 0.4068, 0.4154, 0.5537], ["Si", 0.8743, 0.419, 0.3929], ["Si", 0.9915, 0.5944, 0.4828], ["O", 0.8528, 0.6216, 0.2178], ["O", 0.0885, 0.5486, 0.0673], ["O", 0.4839, 0.6499, 0.4839], ["O", 0.3422, 0.6098, 0.7927], ["Si", 0.4618, 0.5726, 0.7521], ["O", 0.2837, 0.9737, 0.455], ["O", 0.7986, 0.0371, 0.1633], ["Si", 0.8474, 0.0052, 0.5926], ["Si", 0.5566, 0.5468, 0.4321], ["O", 0.2778, 0.5819, 0.3755], ["O", 0.6708, 0.2142, 0.1324], ["O", 0.2291, 0.6739, 0.9674], ["O", 0.8893, 0.2326, 0.1259], ["Si", 0.8834, 0.7208, 0.301], ["Si", 0.2658, 0.092, 0.6706], ["O", 0.3324, 0.1831, 0.7406], ["O", 0.3588, 1.0, 0.6578], ["O", 0.5905, 0.6903, 0.1303], ["O", 0.7915, 0.4621, 0.7706], ["O", 0.5613, 0.9041, 0.1847], ["Sr", 0.6395, 0.1487, 0.9389], ["O", 0.4251, 0.2889, 0.5828], ["Si", 0.2254, 0.6009, 0.8567], ["O", 0.9967, 0.6559, 0.6021], ["Si", 0.3289, 0.9065, 0.3531], ["O", 0.2802, 0.4481, 0.5399], ["O", 0.4513, 0.3614, 0.992], ["Sr", 0.404, 0.1174, 0.1283], ["O", 0.376, 0.8709, 0.8364], ["O", 0.8567, 0.309, 0.9218], ["O", 0.4756, 0.4377, 0.4428], ["O", 0.8656, 0.442, 0.0934], ["O", 0.7352, 0.2506, 0.749], ["Si", 0.2924, 0.6819, 0.2907], ["O", 0.42, 0.312, 0.1947], ["O", 0.4447, 0.5212, 0.128], ["Si", 0.1826, 0.0572, 0.462], ["O", 0.1065, 0.8312, 0.6653], ["Si", 0.5265, 0.7289, 0.5809], ["O", 0.4388, 0.8192, 0.6159], ["O", 0.7026, 0.2155, 0.5249], ["O", 0.8161, 0.8914, 0.5331], ["O", 0.0486, 0.3487, 0.018], ["O", 0.9329, 0.9217, 0.0455], ["Si", 0.3898, 0.4007, 0.1058], ["Si", 0.7828, 0.167, 0.1796], ["Si", 0.4487, 0.2332, 0.7004], ["Si", 0.1462, 0.4396, 0.0156], ["O", 0.7773, 0.7506, 0.3753], ["Si", 0.8104, 0.194, 0.4445], ["O", 0.0908, 0.9534, 0.193], ["O", 0.5461, 0.6621, 0.6974], ["O", 0.8764, 0.0931, 0.4961], ["O", 0.0689, 0.7673, 0.0786], ["O", 0.528, 0.0871, 0.2952], ["O", 0.655, 0.36, 0.9126], ["Sr", 0.765, 0.5948, 0.6432], ["Si", 0.7221, 0.8406, 0.455], ["O", 0.5438, 0.8319, 0.9792], ["O", 0.298, 0.9747, 0.2429], ["Si", 0.8634, 0.4904, 0.2143], ["O", 0.451, 0.4847, 0.6556], ["O", 0.1883, 0.4772, 0.8922]]}, "structure_after_r2scan": {"lattice_angstrom": [[12.138, -0.128, 0.028], [-0.128, 12.509, -0.158], [0.028, -0.158, 11.906]], "sites_fractional": [["O", 0.7747, 0.4199, 0.31], ["O", 0.4588, 0.9018, 0.3674], ["O", 0.664, 0.9417, 0.3853], ["O", 0.2048, 0.6729, 0.1967], ["O", 0.6676, 0.5461, 0.503], ["O", 0.7369, 0.8419, 0.0659], ["O", 0.763, 0.0127, 0.9367], ["Si", 0.2235, 0.5676, 0.4928], ["O", 0.7928, 0.1761, 0.3143], ["O", 0.921, 0.8068, 0.2246], ["O", 0.4939, 0.3188, 0.7839], ["O", 0.6423, 0.7917, 0.5486], ["O", 0.5345, 0.5199, 0.8566], ["O", 0.1355, 0.6442, 0.7803], ["Si", 0.5342, 0.3944, 0.8878], ["O", 0.2607, 0.4065, 0.0852], ["Si", 0.7688, 0.3468, 0.8298], ["Si", 0.1125, 0.7053, 0.666], ["O", 0.2102, 0.1405, 0.5613], ["O", 0.9398, 0.9822, 0.6874], ["O", 0.1955, 0.1209, 0.1332], ["Si", 0.1482, 0.6613, 0.0768], ["Sr", 0.5896, 0.2769, 0.3026], ["Si", 0.5082, 0.6205, 0.1943], ["Si", 0.6085, 0.8171, 0.0873], ["O", 0.966, 0.451, 0.2979], ["Si", 0.4794, 0.9268, 0.9064], ["O", 0.0842, 0.9711, 0.5316], ["O", 0.4741, 0.0369, 0.9752], ["Si", 0.1693, 0.0331, 0.2198], ["Si", 0.923, 0.3223, 0.0349], ["Si", 0.8078, 0.9529, 0.0403], ["O", 0.2669, 0.7983, 0.3618], ["O", 0.1309, 0.0802, 0.3463], ["O", 0.5359, 0.95, 0.7787], ["O", 0.0982, 0.5312, 0.4659], ["Si", 0.0015, 0.8533, 0.127], ["O", 0.8891, 0.508, 0.4974], ["O", 0.15, 0.0366, 0.7366], ["O", 0.5756, 0.5738, 0.2988], ["Si", 0.6803, 0.1693, 0.6437], ["O", 0.7361, 0.0531, 0.6508], ["Si", 0.4188, 0.9113, 0.7186], ["O", 0.5471, 0.1597, 0.6587], ["O", 0.2105, 0.672, 0.5778], ["Si", 0.5586, 0.9658, 0.3035], ["O", 0.4147, 0.7006, 0.2395], ["O", 0.8969, 0.302, 0.4561], ["O", 0.9615, 0.6809, 0.3913], ["Si", 0.0684, 0.9543, 0.6655], ["Si", 0.408, 0.4249, 0.5506], ["Si", 0.8809, 0.4144, 0.3988], ["Si", 0.9884, 0.5974, 0.4865], ["O", 0.8405, 0.6081, 0.2197], ["O", 0.0923, 0.5423, 0.0698], ["O", 0.4844, 0.655, 0.4879], ["O", 0.3486, 0.6084, 0.7936], ["Si", 0.4707, 0.5753, 0.755], ["O", 0.2845, 0.9838, 0.4563], ["O", 0.8071, 0.0317, 0.1547], ["Si", 0.8479, 0.0065, 0.5937], ["Si", 0.5603, 0.5571, 0.4327], ["O", 0.286, 0.5926, 0.3777], ["O", 0.6843, 0.2082, 0.1292], ["O", 0.2379, 0.6671, 0.975], ["O", 0.9025, 0.2247, 0.1203], ["Si", 0.8703, 0.7136, 0.2982], ["Si", 0.2578, 0.0929, 0.678], ["O", 0.3318, 0.1869, 0.7397], ["O", 0.3478, 0.0007, 0.6613], ["O", 0.5911, 0.6916, 0.1189], ["O", 0.7969, 0.4498, 0.7643], ["O", 0.5682, 0.8995, 0.1846], ["Sr", 0.64, 0.1443, 0.9361], ["O", 0.4139, 0.2989, 0.5751], ["Si", 0.2314, 0.5974, 0.8587], ["O", 0.9949, 0.6591, 0.6098], ["Si", 0.3289, 0.9129, 0.3541], ["O", 0.2834, 0.4666, 0.5452], ["O", 0.4511, 0.364, 0.9867], ["Sr", 0.3887, 0.1258, 0.1333], ["O", 0.3664, 0.8769, 0.8411], ["O", 0.8601, 0.3004, 0.9157], ["O", 0.4809, 0.4465, 0.4387], ["O", 0.8665, 0.4294, 0.0935], ["O", 0.7302, 0.2425, 0.7471], ["Si", 0.2938, 0.6905, 0.293], ["O", 0.4277, 0.3157, 0.1949], ["O", 0.4464, 0.5221, 0.1286], ["Si", 0.1723, 0.0485, 0.4682], ["O", 0.0981, 0.8312, 0.6914], ["Si", 0.5268, 0.7364, 0.5866], ["O", 0.434, 0.8208, 0.6207], ["O", 0.7094, 0.2138, 0.5173], ["O", 0.8227, 0.8959, 0.5246], ["O", 0.054, 0.3462, 0.0116], ["O", 0.9339, 0.9111, 0.0315], ["Si", 0.3943, 0.402, 0.1067], ["Si", 0.7955, 0.1593, 0.1742], ["Si", 0.445, 0.2389, 0.6894], ["Si", 0.1517, 0.4369, 0.0151], ["O", 0.7625, 0.7543, 0.3664], ["Si", 0.824, 0.1918, 0.4446], ["O", 0.0868, 0.9338, 0.1889], ["O", 0.5497, 0.6709, 0.7043], ["O", 0.8878, 0.0974, 0.5043], ["O", 0.0598, 0.7527, 0.0645], ["O", 0.5327, 0.0883, 0.288], ["O", 0.6585, 0.3578, 0.9136], ["Sr", 0.7671, 0.5955, 0.6595], ["Si", 0.7198, 0.8473, 0.4523], ["O", 0.5363, 0.8327, 0.9744], ["O", 0.2921, 0.9732, 0.2408], ["Si", 0.8611, 0.4813, 0.2169], ["O", 0.4646, 0.4882, 0.6545], ["O", 0.1969, 0.4746, 0.8905]]}, "run_times": ["r²SCAN and HSE06 on the channel's crystal in our DFT code (4 atoms): 11 s on 16 vCPUs (Intel Xeon).", "melt, quench and vibrations of the glass with PET-MAD, 6 runs (116 atoms): 1,965 to 3,151 s each on 4 vCPUs (AMD EPYC).", "r²SCAN relaxation of the glass in our DFT code, 6 runs (116 atoms): 172 to 852 s each on 16 vCPUs (AMD EPYC, Intel Xeon).", "levels of the glass in our DFT code, once with HSE06 and twice with dielectric-dependent PBE0, 6 runs (116 atoms): 213 to 547 s each on 16 vCPUs (AMD EPYC, Intel Xeon).", "melt and quench of the insulator on the channel with PET-MAD, 10 runs (296 atoms): 1,206 to 2,821 s each on 16 vCPUs (AMD EPYC).", "r²SCAN relaxation of the stack in our DFT code, 10 runs (386 atoms): 437 to 824 s each on 16 vCPUs (AMD EPYC, Intel Xeon)."]}